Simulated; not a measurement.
{"formula": "CeAm2O6", "space_group": "P-3m1", "property": "orbital make-up of the electronic states", "method": {"name": "r²SCAN, with Löwdin's projections of the states", "program": "our DFT code", "known_error": "In our tests on 61 crystals, our DFT code and VASP agreed within 0.05 eV on a centre and 1 point on a share nine times in ten, but another choice of orbitals often changes a share by 10 to 60% of itself, and typically moves a centre by 0.1 eV, or by 0.3 for an early metal's d and 0.7 for a metal's p."}, "notes": ["Our DFT code projects the states on free atoms' orbitals, made orthogonal by Löwdin's method, and our own script averages over energy, so counts and shares are approximate.", "A shell's centre is the mean energy of the middle 80% of its filled states, over all its element's atoms, and its marks are the means around their 10% and 90% points. Its count includes its share of the bonds, so a formally empty shell has one too.", "What a shell has below the lowest energy that is counted, as in the 2s bands of N, O and F, is left out, so its count can be short.", "Energies are from the Fermi level, and states are counted down to −12 eV. A shell may have gaps between its marks, so its centre is a mean and needn't be a level. Weight in a distant band can pull a mark far out, and the centre too.", "In reality the 5f states of Am are much changed by spin–orbit coupling and by correlation, which are left out, so their figures are only a rough guide.", "Densities of states are of both spins, and are converged to about 5%, except beside narrow peaks and in dips. Those at the Fermi level are averaged over about 0.1 eV, so beside a steep edge they take in its tail.", "The rest of the states lies in shells that aren't named, such as most elements' outer s, or in no orbital, as between the atoms. Most metals' empty p shells aren't projected on, so their neighbours' counts and shares take in part of that weight.", "The d shells of Ce and Am are wide enough to take in part of the neighbours' states, so their weight in the filled states and at the Fermi level can be too high.", "These states are calculated without spin–orbit coupling, which would split Ce 4f.", "The remaining notes are on the crystal's structure and ground state.", "Nearly all the compounds of Am from which the hull is built are copies of like elements' compounds, so a missing competing phase is likelier than usual.", "r²SCAN leaves the 4f electron of trivalent Ce at the Fermi level, which can make an insulator a metal. A partly filled 4f shell has several states in r²SCAN, and a calculation can end in one that is up to 0.1 eV per atom above the lowest.", "A partly filled 5f shell has several states in r²SCAN, and a calculation can end in one that is up to 0.1 eV per atom above the lowest, with another gap and another ranking of the magnetic orders. In our tests against measurement, r²SCAN bound trivalent americium too weakly, by about 0.8 eV for each Am atom, and tetravalent by 0.4. So it can make americium divalent where it really isn't.", "The ground state's moments on americium are the spins alone, without the orbital moments that spin–orbit coupling brings. In trivalent americium, the usual kind, the orbital moment cancels the spin, so americium may really have no moment.", "r²SCAN can give a metal moments that are too large, or that the real one lacks, and can choose the wrong order."], "caution": "The crystal's structure or ground state is in some doubt; see the notes after the results.", "values": {"filled_shells": {"Ce 5d": {"electrons_per_atom": 1.3, "centre_eV": -3.97, "lower_mark_eV": -4.9, "upper_mark_eV": -2.4}, "Ce 4f": {"electrons_per_atom": 0.9, "centre_eV": -2.36, "lower_mark_eV": -3.6, "upper_mark_eV": -0.9}, "Am 6d": {"electrons_per_atom": 1.2, "centre_eV": -4.15, "lower_mark_eV": -5.1, "upper_mark_eV": -2.5}, "Am 5f": {"electrons_per_atom": 5.9, "centre_eV": -1.39, "lower_mark_eV": -3.2, "upper_mark_eV": -0.3}, "O 2p": {"electrons_per_atom": 4.6, "centre_eV": -3.21, "lower_mark_eV": -4.7, "upper_mark_eV": -1.8}}, "states_at_the_fermi_level_per_eV_per_atom": 0.58, "mean_states_per_eV_per_atom_in_ranges_from_the_fermi_level": {"−1.5 to 0 eV": 0.74, "−0.3 to 0 eV": 0.59, "0 to 0.3 eV": 0.51, "0 to 1.5 eV": 1.02}, "shares_at_the_fermi_level_percent": {"Am 5f": 66, "O 2p": 26, "Ce 4f": 3, "Am 6d": 1, "the rest": 2}, "states_at_the_fermi_level_per_eV_per_atom_of_its_element": {"Ce 5d": 0.024, "Ce 4f": 0.15, "Am 6d": 0.039, "Am 5f": 1.73, "O 2p": 0.23}}, "structure": {"cell": {"a": 3.806, "c": 9.42}, "sites": [["Ce", "1a", 0, 0, 0], ["Am", "2d", "1/3", "2/3", 0.3346], ["O", "2c", 0, 0, 0.2539], ["O", "2d", "1/3", "2/3", 0.0852], ["O", "2d", "1/3", "2/3", 0.5821]], "relaxed_in": "r²SCAN", "starting_structure": "a guess, made by putting other elements into another crystal's structure, with its cell estimated from like compounds, by learned potentials and a fit to DFT's volumes"}, "ground_state": {"method": "r²SCAN", "program": "our DFT code", "energy_above_hull_meV_per_atom": 11, "magnetic_order": "ferromagnetic", "kind_of_order_is_decided_in_this_method": false}, "notes_on_the_results": {"notes": ["Within 1.5 eV of the Fermi level the density of states, per eV and atom and averaged over about 0.1 eV, is highest (3.60) at +1.30 eV. Within 1.5 eV of the Fermi level it is lowest (0.13) at +0.55 eV.", "The remaining notes are on the crystal's structure and ground state.", "The magnetic order is undecided, since the lowest states are too close to rank with confidence.", "r²SCAN puts the filled 5f levels of americium too high and the empty ones too low, which can close a gap, and then makes its magnetic order unreliable. Such salts are usually insulators, so the real crystal may well have a gap.", "Spin–orbit coupling takes the ground state's density of states at the Fermi level from 0.58 to 0.70 per eV per atom."]}, "run_times": {"this_property": ["Our DFT code, r²SCAN single point with density of states (9 atoms, 484 k-points, 2,800-point k-mesh for the density of states, spin-polarised): 17 s on 16 vCPUs (AMD EPYC)."]}}